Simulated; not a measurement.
{"formula": "LaAlO3", "space_group": "R-3c", "property": "relaxed structure and ground state", "method": {"name": "r²SCAN+D3", "program": "dft", "in_general": "The crystal is relaxed with density functional theory in a plane-wave PAW code, using r²SCAN+D3, with spin. That is r²SCAN, a meta-GGA functional, with the D3(BJ) correction for dispersion forces. DFT starts from a learned potential's guess (PET-MAD or PET-OMat) where that lies near the starting structure, and from the starting structure too where the guess goes far. A few collinear magnetic orders are tried wherever a moment survives, and the relaxation keeps the starting symmetry unless such an order lowers it. All this is at 0 K, for perfectly ordered crystals, without zero-point energy, spin–orbit coupling or a Hubbard U. D3 adds an attraction between pairs of atoms, whose strength goes by their elements and their numbers of neighbours. It is used with Becke–Johnson damping and without its three-body term. D4 has one, but its pair terms differ too, since they depend on charges and have other fitted numbers. In the binding between layers, chains or molecules, that difference outweighed the triples in about half of 38 crystals that we compared. For some elements the pairs' strength can change abruptly with the number of neighbours, which put steps of up to 75 meV per atom in the energies of their measured crystals as we scaled the cells. Such steps turned up with Cr, Mn, Fe, Co, Ni, Ge, Mo, Tc, Ru, Pd, In, Sn, W, Re, Tl and Pb, though seldom with some of them."}, "structure": {"cell": {"a": 5.35, "c": 13.069}, "sites": [["La", "6a", 0, 0, 0.25], ["Al", "6b", 0, 0, 0], ["O", "18e", 0.4722, 0, 0.25]], "relaxed_in": "r²SCAN+D3", "starting_structure": "a measured one from the Crystallography Open Database", "before_relaxation": {"space_group": "R-3c", "cell": {"a": 5.36, "c": 13.086}, "sites": [["La", "6a", 0, 0, 0.25], ["Al", "6b", 0, 0, 0], ["O", "18e", 0.4719, 0, 0.25]]}}, "values": {"volume_Å3_per_atom": 10.8, "density_g_per_cm3": 6.58, "formation_energy_eV_per_atom": -3.676, "band_gap_eV": 4.37, "least_direct_gap_eV": 4.42, "magnetic_order": "none"}, "measured": ["Measured at an unlisted temperature: a = 5.360 Å and c = 13.086 Å (Journal of Physics: Condensed Matter 12, 349, 2000; COD 1521190). The relaxed volume is 0.5% smaller. In the measured cell, the relaxed fractional coordinates put every atom within 0.01 Å of its measured place."], "notes_on_the_results": {"notes": ["Relaxed LaAlO₃: space group R-3c, 10 atoms in the primitive cell, 10.80 Å³ per atom, 6.58 g/cm³", "Neighbours: La has 12 O (3 at 2.53, 6 at 2.67 and 3 at 2.82 Å) [LaO₁₂ cuboctahedron]. Al has 6 O at 1.90 Å [AlO₆ octahedron]. O has 2 Al at 1.90 Å (171° apart) and 4 La (1 at 2.53, 2 at 2.67 and 1 at 2.82 Å). The shortest La–Al distance is 3.27 Å, La–La 3.78 Å and Al–Al 3.78 Å.", "Formation energy: −3.676 eV per atom, from double hcp La (space group P6_3/mmc), fcc Al (space group Fm-3m) and O₂ molecules.", "Magnetism: no moments survive from a start with parallel spins.", "Band gap (r²SCAN+D3): 4.37 eV, indirect, from the zone-boundary point k = (0, 0.5, 1) to Γ. The least direct gap is 4.42 eV, at Γ. Here k is in the reciprocal axes of the conventional cell."]}, "run_times": {"this_calculation": ["r²SCAN+D3 single point (10 atoms, 108 k-points, spin-polarised): 4 s on 4 vCPUs (AMD EPYC).", "r²SCAN+D3 relaxation (10 atoms, 108 k-points, 6 steps): 5 s on 4 vCPUs (AMD EPYC).", "r²SCAN+D3 relaxation (10 atoms, 7×7×7 k-mesh, 2 steps): 6 s on 16 vCPUs (Intel Xeon).", "r²SCAN+D3 single point with band energies, 2 runs (10 atoms, 108 k-points): 3 s (bands at 8 k-points) and 4 s (bands at 66 k-points) on 4 vCPUs (AMD EPYC).", "s-dftd3, D3 dispersion energies at several volumes (10 atoms): 1 s on 4 vCPUs (AMD EPYC).", "Together these used 2.7 vCPU-minutes."]}}